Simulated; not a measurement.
{"formula": "CaZrV2O8", "space_group": "I-4m2", "property": "point defect", "of": {"defect": "Ca vacancy"}, "method": {"name": "HSE06 supercell at one k-point, with the atoms held where r²SCAN left them after a search in PBEsol, and corrected for its size", "program": "VASP 6.6.1, with our DFT code for the band gap and the permittivities, and pydefect 0.10.1 for the correction"}, "notes": ["Charges from +4 to −2 were calculated, in a supercell of 72 atoms whose images lie 9.9 Å apart. There, at one mean-value k-point, away from Γ, VASP relaxed 50 defect structures with PBEsol, and then, with r²SCAN, the best at each charge that the defect held. A relaxation stops, often at its first step in the second functional, once it is predicted to gain under 4 meV more in the first or 8 meV in the second, and that gain is counted. One that runs out of steps may have up to 50 meV left. The size correction (after Kumagai and Oba) uses a static permittivity of 13 to 21 by axis.", "At a charge of 0 or above, the vacancy's holes can bond the anions around it in many ways. So further starting structures brought those anions together, or moved one towards the empty site. The most promising new structures, if any, were also relaxed in r²SCAN, and count where it finds them clearly lower. A still lower one isn't ruled out.", "Only the nearest neighbours are listed, so longer bonds may be left out.", "In such a compound of V, HSE06's gap may be too wide as well as too narrow, and the levels' depths err with it.", "The remaining notes are on the crystal's structure and ground state.", "In our tests on thirteen oxides of pentavalent V, the gap in r²SCAN was from 13% narrower than the measured one to 30% wider, and more often wider."], "caution": "Some of these results are doubtful; see the notes after them.", "values": {"host_band_gap_eV": 3.98, "stable_charges": null, "transition_levels": [{"charges": "+4/+3", "above_valence_band_eV": 1.2, "below_conduction_band_eV": 2.78}, {"charges": "+3/0", "above_valence_band_eV": null, "below_conduction_band_eV": null}, {"charges": "0/-2", "above_valence_band_eV": 1.67, "below_conduction_band_eV": 2.31}]}, "structure": {"cell": {"a": 7.011, "c": 6.143}, "sites": [["Ca", "2a", 0, 0, 0], ["Zr", "2c", 0, 0.5, 0.25], ["V", "2b", 0, 0, 0.5], ["V", "2d", 0, 0.5, 0.75], ["O", "8i", 0.1964, 0, 0.6649], ["O", "8i", 0.3219, 0, 0.0612]], "relaxed_in": "r²SCAN", "starting_structure": "a calculated one from the Materials Project"}, "ground_state": {"method": "r²SCAN", "program": "our DFT code", "energy_above_hull_meV_per_atom": 0, "magnetic_order": "none"}, "notes_on_the_results": {"notes": ["VASP then ran HSE06 on seven of the defect's structures and on the perfect cell, with the atoms held. Those are the states that were stable in r²SCAN or might become so, and the hybrid hasn't tested any other charge. The valence-band top is the perfect cell's highest level, moved by r²SCAN's step from its k-point to the true top, and the gap of 4.0 eV is HSE06's by our DFT code.", "As the Fermi level rises through the gap, the defect's charge seems to go from +4 to +3, then 0, then −2. (+4/+3) lies 1.20 eV above the valence-band top and 2.78 eV below the conduction-band bottom. (+3/0) isn't settled: at a charge of +1, its electron might trap itself in so polar a crystal, and no distortion that would trap it was calculated. The charge of 0 may not be stable at all, since the state at a charge of +1 may lie lower. (0/−2) lies 1.67 eV above the valence-band top and 2.31 eV below the conduction-band bottom. It takes more than one electron at once (negative U), and there the charge −1 lies 0.71 eV higher.", "Counting from the valence-band top, the study from r²SCAN's energies, in the same gap, has (+4/+3) at 0.74 eV; (+3/0) unsettled at 1.17 eV; (0/−2) at 1.53 eV.", "At a charge of −2, its 8 nearest O (at first 2.29 to 2.48 Å away) move about 0.05 Å outwards. At a charge of 0, one O atom nearby moves 1.5 Å, and then has 1 O at 1.46 Å, while 2 other O atoms move 0.8 to 1.3 Å. At a charge of +3, with one unpaired electron and 76% of the atoms' spin on two O, one O atom nearby moves 2.6 Å, into the empty site, and then has 1 O at 1.19 Å, while 3 other O atoms move 1.5 to 2.1 Å towards the site. At a charge of +4, one O atom nearby moves 2.5 Å, into the empty site, and then has 2 O at 1.35 to 1.45 Å, while 3 other O atoms move 1.4 to 2.2 Å towards the site, and 4 atoms have between them formed 3 O–O bonds of 1.35 to 1.47 Å.", "At a charge of +3, HSE06 leaves a force of 2.3 eV/Å, net of any in the perfect cell, on an atom, so that state might gain up to some tenths of an eV by relaxing.", "These further numbers aren't settled. By HSE06's own states, at +4, +3, +2, 0, −1 and −2, (+3/0) lies 1.23 eV above the valence-band top."], "on_the_method": {"known_error": "This sort of defect wasn't checked systematically, but donors' levels deeper than 0.1 eV were 0.3 eV from measured ones on average, and anion vacancies' 0.5 eV."}}, "run_times": {"this_property": ["Our DFT code, r²SCAN single point (12 atoms, 4×4×4 k-mesh): 4 s on 4 vCPUs (AMD EPYC 9R45).", "Our DFT code, HSE06 single point with band energies (12 atoms, 4×4×4 k-mesh, bands at 1 k-point): 28 s on 16 vCPUs (AMD EPYC).", "Our DFT code, r²SCAN single point with band energies (12 atoms, 5×5×5 k-mesh, bands at 4 k-points): 8 s on 4 vCPUs (AMD EPYC).", "Our DFT code, r²SCAN DFPT Γ-point phonons, permittivity and Born charges with their ground state (12 atoms, 5×5×5 k-mesh, further k-points of its own for the field's response): 1.8 min on 4 vCPUs (Intel Xeon Platinum 8488C).", "pydefect, finite-size charge corrections, 67 runs: 2 to 3 s each on 4 vCPUs, summing to 2.5 min.", "Its runs, timed or not, include those on the perfect crystal, and the semilocal search for the defect's structures."]}}